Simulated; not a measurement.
{"material": "amorphous Sn₀.₉Zr₀.₁O₂ on monolayer MoSe₂", "family": "amorphous insulators on monolayer channels", "design": {"channel": "MoSe2", "host": "Sn", "guest": "Zr", "share": 0.1, "nitrogen": 0}, "what": "one periodic stack of amorphous Sn₀.₉Zr₀.₁O₂ and monolayer MoSe₂, with two interfaces", "formula": "Mo12Sn39Zr4H8O90Se24", "method": "A stack is periodic, with one perfect trigonal prismatic sheet of 12 formula units between the two faces of a film of the insulator. The film was melted and quenched alone by the learned potential PET-MAD, with every mass set to 25 u, and four hydrogens on each face, which extra anions balance (two H₂O in an oxide). Restraints kept it within 21 Å, the anions apart, and each hydrogen on an anion near its face. That potential, with D3's dispersion, laid the sheet on the film and set the stack's height. Then r²SCAN+rVV10 relaxed its atoms for up to about eight steps at Γ, and r²SCAN at one other k-point lined up the sheet and the film's middle by the potentials at their atoms. The insulator's edges are medians over 6 cells of the glass alone, which PET-MAD quenched and r²SCAN relaxed. They are from PBE0 with 1/ε∞ of exact exchange, in one snapshot of PET-MAD's zero-point and 300 K vibrations. The sheet is cut from the 2H crystal, as r²SCAN+rVV10 relaxes that. Its edges are the free sheet's in HSE06, each moved as spin–orbit coupling moves r²SCAN's. The code is our DFT code, but for the crystal, the spin–orbit shifts and the glass's ε∞, which are VASP's.", "check_against_measurements": {"summary": "This method failed its check, against 20 barriers for holes by photoemission on MoS₂ and WS₂ of one or more layers. A change of insulator was 1.31 eV off (root mean square), where 0.5 was allowed and predicting no change gives 1.28. The values were 1.0 eV off, and the worst, one each of TiO₂ and ZnO, 2.5 eV. Three changes of channel on silica were 0.95 eV off, against 0.57. Six conduction edges by internal photoemission were from 0.4 eV too low to 1.4 eV too high. These figures are from before hydrogen was tethered to the anions in the melt. The channel's gap, which the barrier for electrons subtracts, is unchecked, as are the density, the permittivity and the bonds.", "properties": {}}, "caveats": ["The barriers rest on the dipoles of the film's faces, which the potential and the assumed amount of hydrogen set, and the standard errors leave that out. The potential feels no long-range field, and nothing keeps a film unpolarised. So a stack's barriers are for the film's middle, between faces whose own can differ by 2 eV. An insulator that is grown on a sheet may meet it quite differently, and its screening of the sheet's gap isn't included.", "A stack has a gap if r²SCAN gives it over 0.3 eV at its one k-point. The others are averaged in, and the mean is unsound if they are the majority.", "By our own rule, a cell is partly crystallised if its cations' strongest Bragg peak is over half a perfect crystal's. Glassy ones have 0.15 to 0.4 of it, and some lie between.", "The hybrid's gaps of these glasses can miss those of real films by about 2 eV either way. Silica's is 9.9 eV against a measured 8.9 (Afanas'ev and Stesmans, 2000).", "The quick quench leaves defects in some films, such as molecules of water, or silicon with under four anions."], "this_stack": {"electron_barrier_ev": -1.272, "hole_barrier_ev": 2.957, "r2scan_gap_at_one_k_point_ev": 0.765}, "mean_of_all_stacks": {"electron_barrier_ev": -1.547, "hole_barrier_ev": 3.233, "percent_with_a_gap": 62.5}, "partly_crystallised": false, "strongest_bragg_peak_of_the_cations": 0.208, "closest_pair_across_without_hydrogen": {"atoms": "Se–O", "angstrom": 2.8}, "hydrogens_on_no_anion": 0, "quench_ps": 15.0, "structure_from_learned_potential": {"lattice_angstrom": [[11.46, 0.0, 0.0], [-5.73, 9.924, 0.0], [0.0, 0.0, 26.944]], "sites_fractional": [["Mo", 0.1565, 0.6323, 0.0662], ["Se", 0.8237, 0.3011, 0.0043], ["Se", 0.825, 0.3009, 0.1277], ["Mo", 0.3231, 0.9661, 0.0656], ["Se", 0.9909, 0.6332, 0.0052], ["Se", 0.9903, 0.634, 0.1278], ["Mo", 0.158, 0.134, 0.0653], ["Se", 0.8247, 0.7997, 0.0039], ["Se", 0.8215, 0.7982, 0.1261], ["Mo", 0.3227, 0.4674, 0.0646], ["Se", 0.9899, 0.1323, 0.0048], ["Se", 0.989, 0.1336, 0.1257], ["Mo", 0.4903, 0.8, 0.0652], ["Se", 0.1558, 0.4675, 0.0035], ["Se", 0.1569, 0.4658, 0.1273], ["Mo", 0.4905, 0.3013, 0.0658], ["Se", 0.1577, 0.967, 0.0038], ["Se", 0.1578, 0.9681, 0.127], ["Mo", 0.6562, 0.6326, 0.0651], ["Se", 0.3239, 0.2998, 0.0034], ["Se", 0.3236, 0.303, 0.1258], ["Mo", 0.8224, 0.9653, 0.0653], ["Se", 0.4903, 0.6341, 0.0033], ["Se", 0.4896, 0.6333, 0.1264], ["Mo", 0.6589, 0.1337, 0.0663], ["Se", 0.3223, 0.7992, 0.0041], ["Se", 0.3234, 0.7993, 0.1269], ["Mo", 0.8235, 0.4671, 0.0663], ["Se", 0.4921, 0.1338, 0.0054], ["Se", 0.4905, 0.1331, 0.1266], ["Mo", 0.9911, 0.8005, 0.0658], ["Se", 0.6573, 0.4663, 0.0041], ["Se", 0.6556, 0.4674, 0.1275], ["Mo", 0.9907, 0.3016, 0.0653], ["Se", 0.6574, 0.9677, 0.0038], ["Se", 0.6571, 0.9653, 0.1269], ["O", 0.0376, 0.073, 0.5569], ["Sn", 0.8205, 0.7891, 0.334], ["O", 0.8839, 0.3098, 0.7799], ["O", 0.4213, 0.0184, 0.8096], ["O", 0.3477, 0.7853, 0.4531], ["O", 0.3927, 0.2171, 0.2164], ["Sn", 0.2157, 0.966, 0.3191], ["O", 0.8741, 0.0937, 0.8344], ["Sn", 0.0653, 0.2614, 0.5518], ["O", 0.9065, 0.1719, 0.505], ["Sn", 0.7706, 0.2254, 0.2917], ["Sn", 0.9711, 0.4012, 0.6549], ["O", 0.4037, 0.7451, 0.7666], ["O", 0.7552, 0.3409, 0.3431], ["Sn", 0.6648, 0.443, 0.35], ["O", 0.9861, 0.9622, 0.216], ["O", 0.1493, 0.9723, 0.3865], ["O", 0.9172, 0.6033, 0.5206], ["O", 0.8749, 0.1913, 0.6849], ["O", 0.4746, 0.0997, 0.5071], ["Sn", 0.1402, 0.9769, 0.561], ["O", 0.1493, 0.2172, 0.2267], ["O", 0.6804, 0.6089, 0.5043], ["O", 0.203, 0.3269, 0.6097], ["Sn", 0.5505, 0.8042, 0.5977], ["Sn", 0.0133, 0.5381, 0.4706], ["Sn", 0.6715, 0.1052, 0.6671], ["O", 0.3135, 0.1438, 0.583], ["O", 0.1849, 0.5865, 0.2556], ["O", 0.4037, 0.4465, 0.6737], ["O", 0.1578, 0.5828, 0.627], ["O", 0.4368, 0.5731, 0.4555], ["O", 0.8307, 0.5727, 0.7894], ["Sn", 0.4622, 0.0999, 0.2426], ["O", 0.9673, 0.5044, 0.7177], ["Sn", 0.9981, 0.7013, 0.829], ["O", 0.7471, 0.3158, 0.671], ["O", 0.4852, 0.9327, 0.2328], ["O", 0.6172, 0.6923, 0.3621], ["O", 0.0751, 0.556, 0.3518], ["O", 0.0818, 0.3014, 0.901], ["O", 0.2889, 0.8353, 0.3379], ["O", 0.6859, 0.8549, 0.4578], ["Zr", 0.0729, 0.6667, 0.5842], ["Sn", 0.3331, 0.2767, 0.2755], ["O", 0.6738, 0.7475, 0.7507], ["Sn", 0.7707, 0.402, 0.7449], ["O", 0.7954, 0.0804, 0.2398], ["Sn", 0.563, 0.8156, 0.7214], ["Sn", 0.8213, 0.714, 0.7362], ["O", 0.6553, 0.2375, 0.2396], ["O", 0.8312, 0.3948, 0.4549], ["Sn", 0.295, 0.5212, 0.6446], ["Sn", 0.4174, 0.1139, 0.7413], ["O", 0.5189, 0.2917, 0.6356], ["Sn", 0.0908, 0.2108, 0.8395], ["O", 0.1886, 0.847, 0.8499], ["Sn", 0.256, 0.4129, 0.4255], ["O", 0.9604, 0.3274, 0.5886], ["O", 0.3997, 0.1325, 0.3091], ["O", 0.4867, 0.0351, 0.6933], ["O", 0.5833, 0.2806, 0.764], ["O", 0.9044, 0.5295, 0.6204], ["Sn", 0.3291, 0.2697, 0.6419], ["O", 0.9688, 0.2836, 0.285], ["O", 0.0794, 0.7074, 0.4295], ["O", 0.6727, 0.0109, 0.7461], ["Sn", 0.1062, 0.9918, 0.7388], ["O", 0.2136, 0.3981, 0.5064], ["Sn", 0.2969, 0.8241, 0.7887], ["O", 0.2663, 0.1211, 0.6912], ["O", 0.9938, 0.8032, 0.5926], ["Zr", 0.0275, 0.8558, 0.4421], ["O", 0.9708, 0.8361, 0.7905], ["O", 0.9951, 0.0248, 0.4415], ["O", 0.1736, 0.5316, 0.4426], ["Sn", 0.2316, 0.6908, 0.3913], ["O", 0.9554, 0.8664, 0.6946], ["O", 0.229, 0.9046, 0.7386], ["Sn", 0.6362, 0.9204, 0.2728], ["O", 0.2715, 0.1291, 0.7851], ["O", 0.0131, 0.8287, 0.3054], ["O", 0.7273, 0.8568, 0.5615], ["O", 0.2581, 0.9183, 0.2491], ["O", 0.7655, 0.6034, 0.3087], ["O", 0.2839, 0.4205, 0.2878], ["O", 0.409, 0.6025, 0.577], ["O", 0.9183, 0.8488, 0.5051], ["O", 0.6555, 0.367, 0.5546], ["Sn", 0.5111, 0.1764, 0.5742], ["O", 0.4774, 0.4001, 0.3297], ["Sn", 0.2806, 0.0527, 0.8511], ["O", 0.9254, 0.005, 0.3391], ["O", 0.6422, 0.4814, 0.4221], ["Sn", 0.4643, 0.5773, 0.3138], ["Sn", 0.0835, 0.461, 0.7649], ["O", 0.4142, 0.1535, 0.9028], ["Sn", 0.7247, 0.4626, 0.4898], ["O", 0.2715, 0.2527, 0.4176], ["Sn", 0.849, 0.9832, 0.495], ["O", 0.1388, 0.4234, 0.698], ["O", 0.689, 0.6136, 0.612], ["O", 0.4664, 0.7478, 0.29], ["Sn", 0.3101, 0.7749, 0.2668], ["O", 0.1317, 0.0821, 0.8728], ["O", 0.32, 0.5677, 0.3652], ["O", 0.6602, 0.9211, 0.6559], ["O", 0.0338, 0.117, 0.7633], ["O", 0.0979, 0.3094, 0.3745], ["Sn", 0.0964, 0.1294, 0.3822], ["O", 0.2401, 0.8662, 0.5742], ["Zr", 0.3344, 0.6171, 0.5091], ["Sn", 0.3478, 0.9067, 0.507], ["O", 0.1671, 0.1258, 0.3101], ["Sn", 0.706, 0.4576, 0.6317], ["O", 0.1259, 0.6356, 0.8004], ["O", 0.1537, 0.6165, 0.5262], ["O", 0.7643, 0.8493, 0.2724], ["O", 0.5328, 0.556, 0.2473], ["O", 0.7331, 0.5316, 0.7024], ["O", 0.9204, 0.6455, 0.8955], ["O", 0.8436, 0.7498, 0.4059], ["O", 0.4387, 0.7135, 0.663], ["Sn", 0.1298, 0.4455, 0.3141], ["O", 0.1708, 0.3852, 0.805], ["Sn", 0.6422, 0.6721, 0.4368], ["O", 0.6051, 0.0828, 0.5976], ["Sn", 0.8064, 0.7328, 0.561], ["O", 0.4459, 0.8186, 0.5403], ["O", 0.6505, 0.0492, 0.3237], ["Zr", 0.9646, 0.0804, 0.2654], ["Sn", 0.8656, 0.1302, 0.7569], ["O", 0.1879, 0.939, 0.4921], ["H", 0.9068, 0.8741, 0.2167], ["H", 0.1575, 0.1583, 0.2031], ["H", 0.6236, 0.5724, 0.2524], ["H", 0.9981, 0.7722, 0.2768], ["H", 0.0401, 0.2333, 0.9262], ["H", 0.4967, 0.1569, 0.8929], ["H", 0.829, 0.5727, 0.8922], ["H", 0.8523, 0.0008, 0.8377]]}, "structure_after_r2scan": {"lattice_angstrom": [[11.46, 0.0, 0.0], [-5.73, 9.924, 0.0], [0.0, 0.0, 26.944]], "sites_fractional": [["Mo", 0.145, 0.606, 0.068], ["Se", 0.8114, 0.2735, 0.0059], ["Se", 0.8148, 0.2745, 0.1299], ["Mo", 0.3113, 0.9387, 0.0676], ["Se", 0.9786, 0.6058, 0.0066], ["Se", 0.9786, 0.6071, 0.1298], ["Mo", 0.1462, 0.1066, 0.066], ["Se", 0.8128, 0.7724, 0.0053], ["Se", 0.8114, 0.772, 0.1286], ["Mo", 0.3113, 0.4417, 0.0658], ["Se", 0.9776, 0.1061, 0.0054], ["Se", 0.978, 0.1069, 0.127], ["Mo", 0.4791, 0.7738, 0.0673], ["Se", 0.1446, 0.4425, 0.005], ["Se", 0.146, 0.4396, 0.1292], ["Mo", 0.4795, 0.2742, 0.067], ["Se", 0.1465, 0.9392, 0.0048], ["Se", 0.1465, 0.9417, 0.1287], ["Mo", 0.6453, 0.6059, 0.0669], ["Se", 0.3134, 0.2742, 0.0043], ["Se", 0.3127, 0.2768, 0.1261], ["Mo", 0.811, 0.9382, 0.0669], ["Se", 0.4798, 0.6085, 0.0049], ["Se", 0.478, 0.6062, 0.1283], ["Mo", 0.648, 0.1063, 0.0686], ["Se", 0.3111, 0.7725, 0.0059], ["Se", 0.3114, 0.7719, 0.1296], ["Mo", 0.8115, 0.4396, 0.0681], ["Se", 0.4811, 0.1057, 0.007], ["Se", 0.4788, 0.1062, 0.1286], ["Mo", 0.9799, 0.7741, 0.0673], ["Se", 0.6462, 0.4396, 0.0054], ["Se", 0.6443, 0.4398, 0.1294], ["Mo", 0.9795, 0.2753, 0.0668], ["Se", 0.6454, 0.9405, 0.0057], ["Se", 0.6464, 0.9375, 0.1294], ["O", 0.046, 0.0869, 0.5591], ["Sn", 0.8229, 0.7839, 0.3321], ["O", 0.884, 0.3244, 0.7769], ["O", 0.4291, 0.0315, 0.8072], ["O", 0.35, 0.7942, 0.4535], ["O", 0.3921, 0.2158, 0.216], ["Sn", 0.2187, 0.9684, 0.3173], ["O", 0.8796, 0.1226, 0.8341], ["Sn", 0.0672, 0.2699, 0.5514], ["O", 0.9071, 0.1784, 0.505], ["Sn", 0.7627, 0.2139, 0.2942], ["Sn", 0.9752, 0.4151, 0.6534], ["O", 0.4098, 0.7603, 0.7649], ["O", 0.7434, 0.3256, 0.3468], ["Sn", 0.6582, 0.4331, 0.3516], ["O", 0.0044, 0.9585, 0.2215], ["O", 0.159, 0.9856, 0.386], ["O", 0.9214, 0.6198, 0.5198], ["O", 0.8799, 0.2046, 0.6839], ["O", 0.4787, 0.1102, 0.5068], ["Sn", 0.146, 0.9904, 0.5597], ["O", 0.1518, 0.233, 0.2268], ["O", 0.6853, 0.622, 0.5033], ["O", 0.2071, 0.3398, 0.609], ["Sn", 0.5545, 0.8132, 0.5966], ["Sn", 0.0177, 0.5527, 0.4708], ["Sn", 0.6776, 0.1193, 0.6659], ["O", 0.3195, 0.1575, 0.582], ["O", 0.1787, 0.5847, 0.2574], ["O", 0.4086, 0.4594, 0.6726], ["O", 0.1615, 0.5958, 0.6268], ["O", 0.4386, 0.5799, 0.4561], ["O", 0.8371, 0.5854, 0.7883], ["Sn", 0.4594, 0.0968, 0.2402], ["O", 0.9728, 0.5203, 0.7154], ["Sn", 0.0048, 0.7138, 0.8285], ["O", 0.7521, 0.3297, 0.6697], ["O", 0.4868, 0.9297, 0.2333], ["O", 0.6162, 0.6911, 0.3607], ["O", 0.0718, 0.5618, 0.3537], ["O", 0.1106, 0.3028, 0.9038], ["O", 0.2926, 0.835, 0.336], ["O", 0.6839, 0.862, 0.4544], ["Zr", 0.0772, 0.6811, 0.5841], ["Sn", 0.335, 0.2898, 0.2706], ["O", 0.6801, 0.761, 0.7485], ["Sn", 0.7758, 0.4167, 0.7433], ["O", 0.7971, 0.0727, 0.2391], ["Sn", 0.5686, 0.8289, 0.72], ["Sn", 0.8287, 0.7281, 0.7358], ["O", 0.654, 0.2328, 0.2418], ["O", 0.8371, 0.4071, 0.4562], ["Sn", 0.2985, 0.533, 0.6436], ["Sn", 0.4226, 0.1272, 0.7398], ["O", 0.5233, 0.306, 0.6352], ["Sn", 0.0938, 0.2162, 0.839], ["O", 0.197, 0.8588, 0.848], ["Sn", 0.2532, 0.419, 0.4261], ["O", 0.9644, 0.3396, 0.5874], ["O", 0.4054, 0.126, 0.3087], ["O", 0.4928, 0.0486, 0.692], ["O", 0.5874, 0.2952, 0.7608], ["O", 0.907, 0.5419, 0.6185], ["Sn", 0.3332, 0.2829, 0.6407], ["O", 0.9609, 0.2802, 0.2876], ["O", 0.0848, 0.7196, 0.4289], ["O", 0.6787, 0.0231, 0.7449], ["Sn", 0.1122, 0.0046, 0.738], ["O", 0.2137, 0.4053, 0.5059], ["Sn", 0.3022, 0.8375, 0.7869], ["O", 0.2704, 0.1347, 0.69], ["O", 0.9984, 0.8176, 0.5914], ["Zr", 0.0321, 0.868, 0.4398], ["O", 0.9788, 0.8479, 0.7891], ["O", 0.9966, 0.0362, 0.4377], ["O", 0.1757, 0.5422, 0.4436], ["Sn", 0.2354, 0.6978, 0.3907], ["O", 0.9611, 0.8803, 0.6937], ["O", 0.2343, 0.9168, 0.7363], ["Sn", 0.6375, 0.912, 0.2704], ["O", 0.278, 0.1418, 0.7839], ["O", 0.0163, 0.8108, 0.3124], ["O", 0.728, 0.867, 0.5594], ["O", 0.2564, 0.9142, 0.2476], ["O", 0.7676, 0.5945, 0.3122], ["O", 0.2714, 0.4142, 0.2971], ["O", 0.4114, 0.6129, 0.5763], ["O", 0.9235, 0.8668, 0.5033], ["O", 0.6575, 0.38, 0.5537], ["Sn", 0.5152, 0.1899, 0.5734], ["O", 0.4747, 0.3983, 0.3321], ["Sn", 0.2887, 0.0642, 0.8501], ["O", 0.9323, 0.0023, 0.3351], ["O", 0.6415, 0.484, 0.423], ["Sn", 0.4565, 0.571, 0.3163], ["Sn", 0.0854, 0.4741, 0.7629], ["O", 0.4184, 0.1696, 0.9015], ["Sn", 0.7285, 0.4749, 0.4893], ["O", 0.275, 0.2633, 0.4163], ["Sn", 0.8476, 0.9928, 0.4895], ["O", 0.143, 0.4352, 0.6971], ["O", 0.6951, 0.6289, 0.6101], ["O", 0.4659, 0.7349, 0.2843], ["Sn", 0.3111, 0.773, 0.2643], ["O", 0.1299, 0.0799, 0.8683], ["O", 0.3227, 0.5782, 0.3681], ["O", 0.6638, 0.934, 0.6541], ["O", 0.035, 0.1251, 0.7631], ["O", 0.091, 0.3135, 0.3775], ["Sn", 0.1032, 0.1392, 0.3786], ["O", 0.2457, 0.88, 0.5734], ["Zr", 0.3377, 0.629, 0.5079], ["Sn", 0.3511, 0.9178, 0.5063], ["O", 0.1744, 0.1312, 0.3074], ["Sn", 0.7095, 0.472, 0.6306], ["O", 0.1309, 0.6483, 0.7981], ["O", 0.1565, 0.6278, 0.5267], ["O", 0.7604, 0.8349, 0.2706], ["O", 0.4821, 0.5021, 0.2459], ["O", 0.7393, 0.5475, 0.701], ["O", 0.9344, 0.6571, 0.8952], ["O", 0.8438, 0.7569, 0.4063], ["O", 0.4433, 0.7246, 0.6623], ["Sn", 0.1177, 0.4452, 0.3152], ["O", 0.1594, 0.3902, 0.8052], ["Sn", 0.6421, 0.6777, 0.4353], ["O", 0.613, 0.1007, 0.5965], ["Sn", 0.8127, 0.7479, 0.5588], ["O", 0.4491, 0.8294, 0.5399], ["O", 0.6545, 0.034, 0.3248], ["Zr", 0.9692, 0.0792, 0.2627], ["Sn", 0.8707, 0.1454, 0.7562], ["O", 0.1911, 0.9508, 0.4911], ["H", 0.9369, 0.8643, 0.22], ["H", 0.1635, 0.1948, 0.1965], ["H", 0.5718, 0.5167, 0.24], ["H", 0.0034, 0.7206, 0.3084], ["H", 0.1112, 0.2416, 0.9284], ["H", 0.5026, 0.1728, 0.8947], ["H", 0.8393, 0.5917, 0.894], ["H", 0.8375, 0.0296, 0.8448]]}, "definitions": "The barrier for holes is the channel's valence edge less the insulator's, and that for electrons is the insulator's conduction edge less the channel's. By our own rule, the glass's valence edge passes over one filled level for every 20 anions, which in oxides usually puts it 0.2 to 0.7 eV under the highest, and with nitrogen can put it further. Its conduction edge passes over up to as many empty levels that are spread over fewer than ten atoms.", "run_times": ["r²SCAN and HSE06 on the channel in our DFT code, 2 runs (3 to 12 atoms): 10 to 58 s each on 16 vCPUs (AMD EPYC).", "melt, quench and vibrations of the glass with PET-MAD, 6 runs (111 atoms): 1,731 to 2,697 s each on 4 vCPUs (AMD EPYC).", "r²SCAN relaxation of the glass in our DFT code, 6 runs (111 atoms): 116 to 517 s each on 16 vCPUs (AMD EPYC, Intel Xeon).", "levels of the glass in our DFT code, once with HSE06 and twice with dielectric-dependent PBE0, 6 runs (111 atoms): 345 to 764 s each on 16 vCPUs (AMD EPYC, Intel Xeon).", "melt and quench of the film with PET-MAD, 16 runs (141 atoms): 1,997 to 3,163 s each on 4 vCPUs (AMD EPYC).", "relaxation of the sheet on the film with PET-MAD and D3, 16 runs (177 atoms): 268 to 805 s each on 4 vCPUs (AMD EPYC, Intel Xeon).", "r²SCAN+rVV10 relaxation of the stack in our DFT code, 16 runs (177 atoms): 80 to 367 s each on 16 vCPUs (AMD EPYC, Intel Xeon)."]}